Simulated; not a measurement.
{"formula": "Ni9AlAs2", "space_group": "P4/mmm", "property": "electric field gradients and quadrupole couplings", "method": {"name": "r²SCAN", "program": "our DFT code", "known_error": "In our tests on 74 crystals, 83 quadrupole couplings of various elements lay typically 10% from the measured ones, and within 25% four times in five, though small ones can be far off."}, "notes": ["The gradients are for atoms at rest. Vzz is the tensor's principal value of largest size. A coupling is the size of eQVzz/h, for the isotope's tabulated quadrupole moment Q (Stone, IAEA, INDC(NDS)-0833, 2021). A site's number counts its element's sites in the structure's order.", "The gradient at Ni1, Ni2, Ni3 and Ni4 is less sure than the known error says. In our repeats of gradients over 0.3 × 10²¹ V/m² that passed our other checks, our DFT code's and VASP's sizes differed by over a quarter at 17 of 48 sites of Ni and 12 of 44 of Ir, against 4% of all others."], "caution": "Some of these results are doubtful; see the notes after them.", "structure": {"cell": {"a": 3.535, "c": 10.637}, "sites": [["Ni", "1a", 0, 0, 0], ["Ni", "2e", 0, 0.5, 0.5], ["Ni", "2g", 0, 0, 0.3359], ["Ni", "4i", 0, 0.5, 0.1674], ["Al", "1c", 0.5, 0.5, 0], ["As", "2h", 0.5, 0.5, 0.3287]], "relaxed_in": "r²SCAN", "starting_structure": "a calculated one from the Alexandria database"}, "values": {"sites": {"Ni1": {"Vzz_1e21_V_per_m2": -3.64, "asymmetry": 0.0, "isotope": "61Ni", "quadrupole_coupling_size_MHz": 14.3, "highest_NQR_line_MHz": 7.13}, "Ni2": {"Vzz_1e21_V_per_m2": -6.41, "asymmetry": 0.04, "isotope": "61Ni", "quadrupole_coupling_size_MHz": 25.1, "highest_NQR_line_MHz": 12.6}, "Ni3": {"Vzz_1e21_V_per_m2": -6.33, "asymmetry": 0.0, "isotope": "61Ni", "quadrupole_coupling_size_MHz": 24.8, "highest_NQR_line_MHz": 12.4}, "Ni4": {"Vzz_1e21_V_per_m2": -4.88, "asymmetry": 0.18, "isotope": "61Ni", "quadrupole_coupling_size_MHz": 19.1, "highest_NQR_line_MHz": 9.62}, "Al": {"Vzz_1e21_V_per_m2": -0.06, "asymmetry": 0.0, "isotope": "27Al", "quadrupole_coupling_size_MHz": 0.228, "highest_NQR_line_MHz": 0.068}, "As": {"Vzz_1e21_V_per_m2": 1.18, "asymmetry": 0.0, "Vzz_axis": "along c", "isotope": "75As", "quadrupole_coupling_size_MHz": 8.9, "highest_NQR_line_MHz": 4.45}}}, "ground_state": {"method": "r²SCAN", "program": "our DFT code", "energy_above_hull_meV_per_atom": 41, "magnetic_order": "none"}, "notes_on_the_results": {"notes": ["By Löwdin's projections, As's p orbital along the axis of Vzz holds 1.23 electrons, and the two across it 1.24 each on average. These counts move charge from anions to cations, so they compare only between sites with like neighbours, and to about 0.03 electron. In our tests an imbalance of under 0.2 electron followed the gradient poorly.", "At Ni1, Ni2, Ni3, Ni4 and Al, a coarser mesh of k-points may change the gradient by up to a quarter, or by 0.04 × 10²¹ V/m² where it is small."]}, "run_times": {"this_property": ["Our DFT code, r²SCAN single point with electric field gradients (12 atoms, 1,352 k-points): 12 s on 16 vCPUs (AMD EPYC).", "Our DFT code, r²SCAN single point with electric field gradients (12 atoms, 726 k-points): 37 s on 4 vCPUs (AMD EPYC).", "Our DFT code, r²SCAN single point (12 atoms, 726 k-points): 51 s on 4 vCPUs (AMD EPYC).", "Together these used 9.1 vCPU-minutes."]}}